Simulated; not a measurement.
{"formula": "NbSbTe4", "space_group": "Cmc2_1", "property": "Mössbauer parameters", "of": {"nucleus": "121Sb"}, "method": {"name": "r²SCAN+rVV10", "program": "dft", "known_error": "In our tests its isomer shifts missed 16 measured ones by 0.5 mm/s on average, and its quadrupole couplings missed 83 measured ones of various elements, three of them Sb's, by 10% in the median."}, "notes": ["The parameters are for atoms at rest. Velocities are for the γ ray of 37.13 keV. The coupling is eQVzz, for the ground level's tabulated quadrupole moment Q of −543 mb (Stone, IAEA, INDC(NDS)-0833, 2021).", "The isomer shift is against InSb, from the density at the nucleus by a straight line that is fitted to the measured shifts of 16 sites. In our tests that line put InSb itself at +0.47 mm/s, and not at zero. How well it ranks similar crystals hasn't been tested.", "Spin–orbit coupling is left out, which can move the gradients at and beside Sb and Te. In our tests it moved some heavy elements' by next to nothing, and Bi's in Bi₂Se₃ by over half.", "Where the asymmetry is near 1, the signs and Vzz's axis say little."], "structure": {"cell": {"a": 3.85, "b": 16.193, "c": 11.547}, "sites": [["Nb", "4a", 0, 0.1414, 0], ["Sb", "4a", 0, 0.2785, 0.1783], ["Te", "4a", 0, 0.0981, 0.7514], ["Te", "4a", 0, 0.2349, 0.4218], ["Te", "4a", 0, 0.3795, 0.6818], ["Te", "4a", 0, 0.4857, 0.4493]], "relaxed_in": "r²SCAN+rVV10", "starting_structure": "a calculated one from the Alexandria database"}, "values": {"sites": {"Sb": {"isomer_shift_mm_per_s": -3.02, "quadrupole_coupling_mm_per_s": -4.98, "Vzz_1e21_V_per_m2": 11.4, "asymmetry": 0.85, "Vzz_axis": "at 37° to its shortest bond (to Te)"}}}, "ground_state": {"method": "r²SCAN+rVV10", "program": "dft", "energy_above_hull_meV_per_atom": 110, "magnetic_order": "none"}, "notes_on_the_results": {"notes": ["By Löwdin's projections, Sb's valence shell holds 1.78 s and 2.99 p electrons, of which the p orbital along the axis of Vzz holds 0.93 electrons, and the two across it 1.03 each on average. These counts move charge from anions to cations, so they compare only between sites with like neighbours, and to about 0.03 electron. In our tests an imbalance of under 0.2 electron followed the gradient poorly. In a few test crystals an s electron was worth about −19 mm/s of shift, and a p electron +1."]}, "run_times": {"this_property": ["r²SCAN+rVV10 single point with electric field gradients, 2 runs (12 atoms): 38 s (270 k-points) and 56 s (640 k-points) on 16 vCPUs (Intel Xeon).", "r²SCAN+rVV10 single point (12 atoms, 270 k-points): 54 s on 16 vCPUs (Intel Xeon).", "Together these used 39 vCPU-minutes."]}}